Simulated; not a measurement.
{"formula": "Ag6AmF12", "space_group": "P-1", "property": "relaxed structure and formation energy", "method": {"name": "r²SCAN", "program": "dft", "known_error": "On compounds of Pa to Cm in our tests, with or without rVV10, it missed over 50 measured formation enthalpies by 0.07 to 0.08 eV per atom and 147 volumes by 2.2% on average."}, "notes": ["DFT took every step of the relaxation. No distortion of lower symmetry was looked for, except any that an order of spins or orbitals brings, so the crystal may be unstable against one.", "The values with spin–orbit coupling rest on a further run, with no atom moved and the spins started along c. All the others leave it out. With Pa to Cm we haven't tested the coupling's effect on the formation energy against measurement, and it can differ much between functionals and between programs.", "The hull is built from a list of measured and predicted phases of these elements, in the same method. Most of those were relaxed by a learned potential and then loosely by DFT, which in a few left the potential's cell as it was.", "In our tests the cohesive energies of 22 transition metals missed by 0.4 eV per atom on average, and a compound carries its elements' errors in proportion.", "In our tests the cohesive energies of Th to Cm missed by up to 1 eV per atom.", "The density takes Am's mass number as 243.", "A label such as Ag1 counts that element's sites, in the structure's order.", "The formation energy is relative to fcc Ag, distorted double hcp Am (antiferromagnetic in r²SCAN, unlike the real metal) and F₂ molecules.", "Nearly all the compounds of Am from which the hull is built are copies of like elements' compounds, so a missing competing phase is likelier than usual.", "A partly filled 5f shell has several states in r²SCAN, and a calculation can end in one that is up to 0.1 eV per atom above the lowest, with another gap and another ranking of the magnetic orders. An order of the 5f electrons can distort a crystal far more here than it really does: in our tests it strained a cubic one by 3.5%. In our tests against measurement, r²SCAN bound trivalent americium too weakly, by about 0.8 eV for each Am atom, and tetravalent by 0.4. So it can make americium divalent where it really isn't.", "The moments on americium are the spins alone, without the orbital moment. In trivalent americium, the usual kind, the orbital moment cancels the spin, so americium may really have no moment.", "Americium has no stable isotope, so this crystal is radioactive.", "Its gap is called direct or indirect in the zone of the magnetic cell, which is twice as large as the crystal's primitive cell and folds its bands. r²SCAN puts the filled 5f levels of americium too high and the empty ones too low, so the real gap may be much wider than r²SCAN's, as it was by 1.5 to 2 eV in our tests of three dioxides.", "r²SCAN can choose the wrong magnetic order, or give one to a crystal that really has none."], "caution": "Some of these results are doubtful; see the notes after them.", "structure": {"cell": {"a": 6.75, "b": 6.771, "c": 6.923, "alpha": 100.95, "beta": 101.02, "gamma": 97.53}, "sites": [["Ag", "2i", 0.1398, 0.3134, 0.5957], ["Ag", "2i", 0.3321, 0.6038, 0.1471], ["Ag", "2i", 0.3916, 0.8449, 0.6627], ["Am", "1a", 0, 0, 0], ["F", "2i", 0.0319, 0.9146, 0.6783], ["F", "2i", 0.0888, 0.3051, 0.979], ["F", "2i", 0.1481, 0.5965, 0.3938], ["F", "2i", 0.3145, 0.9755, 0.0931], ["F", "2i", 0.3492, 0.5629, 0.8127], ["F", "2i", 0.403, 0.1778, 0.5899]], "relaxed_in": "r²SCAN", "before_relaxation": {"source": "a guess, made by putting other elements into another crystal's structure, with its cell estimated from like compounds, by learned potentials and a fit to DFT's volumes", "space_group": "R-3", "cell": {"a": 10.274, "c": 9.657}, "sites": [["Ag", "18f", 0.0286, 0.244, 0.6405], ["Am", "3a", 0, 0, 0], ["F", "18f", 0.0099, 0.224, 0.3955], ["F", "18f", 0.0345, 0.187, 0.8761]]}}, "values": {"formation_energy_eV_per_atom": -1.823, "energy_above_hull_meV_per_atom": 29, "cohesive_energy_eV_per_atom": 3.41, "band_gap_eV": 0.38, "gap_is_direct": true, "least_direct_gap_eV": 0.38, "density_g_per_cm3": 6.18, "volume_Å3_per_atom": 15.81, "magnetic_order": "antiferromagnetic", "kind_of_order_is_decided_in_this_method": false, "net_moment_μB_per_formula_unit": 0.0, "formation_energy_with_spin_orbit_eV_per_atom": -1.843, "band_gap_with_spin_orbit_eV": 0.35, "dimensions_of_bonding": 3, "is_polar": false, "nearest_neighbours_Å": {"Ag–F": 2.11, "Am–F": 2.11}, "neighbours": {"Ag1": "7 F (4 at 2.11 to 2.21 and 3 at 2.58 to 2.89 Å)", "Ag2 and Ag3": "6 F at 2.30 to 2.63 Å [more F from 2.99 Å]", "Am": "6 F (2 at 2.11, 2 at 2.14 and 2 at 2.25 Å) [AmF₆ octahedron, angles 86 to 94°]", "F1": "3 Ag (1 at 2.21, 1 at 2.55 and 1 at 2.89 Å) and 1 Am at 2.25 Å", "F2": "1 Am at 2.11 Å and 2 Ag at 2.38 and 2.75 Å", "F3 and F5": "4 Ag at 2.12 to 2.58 Å", "F4": "1 Am at 2.14 Å and 2 Ag at 2.36 and 2.63 Å", "F6": "4 Ag (1 at 2.11, 2 at 2.40 and 1 at 2.43 Å)"}, "shortest_distances_of_other_pairs_Å": {"Ag–Ag": 3.55, "Ag–Am": 3.87}, "lowest_mixture_of_other_formulas": [{"formula": "Ag3AmF8", "space_group": "R-3m", "share_of_atoms": 0.632, "formation_energy_eV_per_atom": -2.209, "structure_is_by_analogy": true}, {"formula": "Ag3F4", "space_group": "I-42d", "share_of_atoms": 0.368, "formation_energy_eV_per_atom": -1.241, "structure_is_by_analogy": true}], "energy_above_that_mixture_meV_per_atom": 29}, "notes_on_the_results": {"notes": ["The crystal's relaxation began in space group R-3 with 19 atoms in the primitive cell, and didn't keep that symmetry.", "Through its 7 F, Ag1 shares edges with 7 Ag and 1 Am, and corners with 3 Ag and 1 Am. Through its 6 F, Ag2 shares edges with 5 Ag, and corners with 4 Ag (Ag–F–Ag 112 to 129°) and 2 Am. Through its 6 F, Ag3 shares edges with 6 Ag, and corners with 3 Ag (Ag–F–Ag 112 to 128°) and 2 Am. Through its 6 F, Am shares edges with 2 Ag, and corners with 10 Ag.", "No other structure of this formula was found to lie lower.", "The magnetic order is undecided, since the states that were compared may fill their orbitals differently.", "Against the structure on which the magnetic orders were first compared, the lowest one's relaxation strains the crystal by up to 2.7% and shifts atoms by up to 0.29 Å.", "Spin–orbit coupling changes the gap by at most a third, and on average narrows the direct gaps by under a third of the least one, so the bands are taken not to be inverted by it. Its band edges weren't searched for again with spin–orbit coupling, so its gap with that may be too wide."]}, "run_times": {"relaxation_and_ground_state": ["r²SCAN single point, 2 runs (19 atoms, 54 k-points, spin-polarised): 83 s (light settings) and 1.7 min on 4 vCPUs (Intel Xeon).", "r²SCAN single point, 31 runs (spin-polarised): from 24 s (19 atoms, 81 k-points, light settings) to 10 min (38 atoms, 216 k-points) on 16 vCPUs, summing to 63 min.", "r²SCAN relaxation, 5 runs (spin-polarised): from 1.7 min (19 atoms, 144 k-points, 2 steps) to 47 min (38 atoms, 84 k-points, 18 steps) on 16 vCPUs (Intel Xeon), summing to 92 min.", "r²SCAN single point with band energies, 3 runs (38 atoms, spin-polarised): from 1.8 min (24 k-points, bands at 11 k-points) to 11 min (216 k-points, bands at 158 k-points) on 16 vCPUs (Intel Xeon), summing to 20 min.", "r²SCAN+SOC single point with band energies (38 atoms, 24 k-points, bands at 11 k-points): 26 min on 16 vCPUs (Intel Xeon).", "Together these used 54 vCPU-hours."]}}